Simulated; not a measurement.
{"formula": "Gd2O2Se", "space_group": "P-3m1", "property": "altermagnetism and spin splitting", "method": {"name": "r²SCAN", "program": "dft", "known_error": "Its classing of a given order agreed with a second analysis for all 137 antiferromagnets in our tests, so it is as sure as the calculated order and structure."}, "notes": ["The remaining notes are on the crystal's structure and ground state.", "The gap in r²SCAN is typically 20 to 30% too narrow, by our tests.", "r²SCAN can choose the wrong magnetic order, or give one to a crystal that really has none."], "caution": "The crystal's structure or ground state is in some doubt; see the notes after the results.", "values": {"is_altermagnet": false, "largest_spin_moment_within_a_sphere_μB": 6.86}, "structure": {"cell": {"a": 3.891, "c": 6.878}, "sites": [["Gd", "2d", "1/3", "2/3", 0.2898], ["O", "2d", "1/3", "2/3", 0.6251], ["Se", "1a", 0, 0, 0]], "relaxed_in": "r²SCAN", "starting_structure": "a measured one from the Crystallography Open Database"}, "ground_state": {"method": "r²SCAN", "program": "dft", "energy_above_hull_meV_per_atom": 0, "magnetic_order": "antiferromagnetic"}, "notes_on_the_results": {"notes": ["In the calculated order, spins are opposed in 2/3 of the Gd–Gd pairs at 3.66 Å and in 2/3 at 3.89 Å. The real crystal's pattern can be another.", "It isn't an altermagnet, since a translation takes one spin's atoms to the other's, which makes the two spins' bands the same at every k-point. None of the orders that were searched is one.", "The remaining notes are on the crystal's structure and ground state.", "Learned potentials relaxed some other structures of this formula and put them higher, and DFT didn't calculate them, so one may still be lower."]}}